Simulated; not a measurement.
{"formula": "Ni4Pt", "space_group": "I4/m", "property": "relaxed structure and formation energy", "method": {"name": "r²SCAN", "program": "dft", "known_error": "On magnetic metals in our tests, it missed measured formation enthalpies by 0.08 eV per atom and volumes by 2% on average. Its competing phases and elements may have used one too. Put on one zero, their energies agreed within 0.13 meV per atom in nine of ten, but about one magnetic run in fifty ended in another state."}, "notes": ["A learned potential took the relaxation's first steps, and DFT finished it. No distortion of lower symmetry was looked for, except any that an order of spins or orbitals brings, so the crystal may be unstable against one.", "The values with spin–orbit coupling rest on a further run, with no atom moved and the spins started along c. All the others leave it out.", "The hull is built from a list of measured and predicted phases of these elements, in the same method. Most of those were relaxed by a learned potential and then loosely by DFT, which in a few left the potential's cell as it was.", "In our tests the cohesive energies of 22 transition metals missed by 0.4 eV per atom on average, and a compound carries its elements' errors in proportion.", "The states at the Fermi level are averaged over about 0.1 eV.", "The formation energy is relative to ferromagnetic fcc Ni and fcc Pt.", "Our list of phases has no other structure of this formula, so none was compared.", "r²SCAN can give a metal moments that are too large, or that the real one lacks, and can choose the wrong order."], "values": {"formation_energy_eV_per_atom": -0.066, "energy_above_hull_meV_per_atom": 5, "cohesive_energy_eV_per_atom": 4.92, "band_gap_eV": 0.0, "states_at_fermi_level_per_eV_per_atom": 1.11, "unenhanced_sommerfeld_coefficient_mJ_per_K2_per_mol_of_atoms": 2.62, "density_g_per_cm3": 12.3, "volume_Å3_per_atom": 11.61, "magnetic_order": "ferromagnetic", "kind_of_order_is_decided_in_this_method": true, "net_moment_μB_per_formula_unit": 3.5, "formation_energy_with_spin_orbit_eV_per_atom": -0.065, "band_gap_with_spin_orbit_eV": 0.0, "states_at_fermi_level_with_spin_orbit_per_eV_per_atom": 1.15, "dimensions_of_bonding": 3, "is_polar": false, "nearest_neighbours_Å": {"Ni–Ni": 2.47, "Ni–Pt": 2.55}, "neighbours": {"Ni": "9 Ni at 2.47 to 2.59 Å and 3 Pt (1 at 2.55 and 2 at 2.56 Å) [cuboctahedron]", "Pt": "12 Ni (4 at 2.55 and 8 at 2.56 Å) [cuboctahedron]"}, "shortest_distances_of_other_pairs_Å": {"Pt–Pt": 3.6}, "lowest_mixture_of_other_formulas": [{"formula": "Ni3Pt", "space_group": "Pm-3m", "share_of_atoms": 0.8, "formation_energy_eV_per_atom": -0.09, "structure_is_from": "the Materials Project"}, {"formula": "Ni", "share_of_atoms": 0.2}], "energy_above_that_mixture_meV_per_atom": 5}, "structure": {"cell": {"a": 5.677, "c": 3.602}, "sites": [["Ni", "8h", 0.1949, 0.404, 0], ["Pt", "2a", 0, 0, 0]], "relaxed_in": "r²SCAN", "before_relaxation": {"source": "a calculated one from the Alexandria database", "space_group": "I4/m", "cell": {"a": 5.728, "c": 3.642}, "sites": [["Ni", "8h", 0.1955, 0.4035, 0], ["Pt", "2a", 0, 0, 0]]}}, "notes_on_the_results": {"notes": ["The relaxed crystal is itself among the listed phases, one from Alexandria."]}, "run_times": {"relaxation_and_ground_state": ["The learned potential PET-OMat, first guess at the structure, which DFT may not use (5 atoms): 8 s on 4 vCPUs (AMD EPYC).", "r²SCAN single point, 6 runs: from 6 s (5 atoms, 768 k-points, light settings) to 19 s (5 atoms, 1,440 k-points, spin-polarised) on 4 vCPUs, summing to 76 s.", "r²SCAN single point, 3 runs (spin-polarised): from 11 s (10 atoms, 384 k-points, light settings) to 18 s (10 atoms, 720 k-points) on 16 vCPUs (AMD EPYC), summing to 40 s.", "r²SCAN relaxation, 3 runs (spin-polarised): from 7 s (5 atoms, 640 k-points, 5 steps) to 24 s (10 atoms, 350 k-points, 7 steps) on 16 vCPUs (AMD EPYC), summing to 45 s.", "r²SCAN single point, 3 runs (5 atoms, 768 k-points, spin-polarised, light settings): 17 s to 2.5 min each on 4 vCPUs (AMD EPYC), summing to 3.5 min.", "r²SCAN single point, 2 runs (10 atoms, 384 k-points, spin-polarised, light settings): 4.8 to 5.0 min each on 16 vCPUs (AMD EPYC).", "r²SCAN single point with band energies (5 atoms, 1,440 k-points, bands at 537 k-points, spin-polarised): 23 s on 16 vCPUs (AMD EPYC).", "r²SCAN single point with density of states (5 atoms, 375 k-points, 3,000-point k-mesh for the density of states, spin-polarised): 8 s on 16 vCPUs (AMD EPYC).", "r²SCAN+SOC single point with density of states (5 atoms, 375 k-points, 3,000-point k-mesh for the density of states): 45 s on 16 vCPUs (AMD EPYC).", "Together these used 3.7 vCPU-hours."]}}